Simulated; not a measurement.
{"formula": "GdFe2Si2", "space_group": "I4/mmm", "property": "surface energy and work function", "of": {"face": "(0 0 1)", "termination": "half a plane of Gd, with Si at 1.21 Å beneath it as cut"}, "method": {"name": "r²SCAN on a slab", "program": "dft", "known_error": "In our r²SCAN tests on four faces of Fe and Ni, work functions were 0.25 to 1.0 eV too low, and Fe's mean surface energy matched measurement; other magnets' are untested."}, "notes": ["The slab was started in the crystal's magnetic order, and no other was tried at the face.", "The surface stress is rough: in our test on one face of a metal, it went from 0.8 to 1.9 N/m with the mesh and the thickness.", "The moments are sizes, for each element's outermost atoms, however deep those lie. Each is within a sphere whose radius is about 0.4 of its atom's shortest bond, so a change in that bond at the face changes the value by that alone.", "The cut leaves half of one plane on each side, and a face that ends in a whole plane can have very different values.", "The cut breaks 26.6 Gd–Fe (3.26 Å), 26.6 Gd–Si (3.00 Å) and 6.6 Si–Si (2.43 Å) bonds per nm², for the two new faces together.", "The slab is bare and stoichiometric. A learned potential (PET-OMat, with Tb for Gd) chose its cut and starting positions, from which r²SCAN relaxed it. A reconstruction may have been missed, and no other thickness was tried.", "The remaining notes are on the crystal's structure and ground state.", "r²SCAN can give a metal moments that are too large, or that the real one lacks, and can choose the wrong order."], "values": {"surface_energy_J_per_m2": 2.02, "work_function_eV": 2.36, "tensile_surface_stress_averaged_over_directions_N_per_m": 1.8, "outer_atoms_move_out_from_slab_middle_A": {"Gd": -0.23}, "moment_within_spheres_of_topmost_atoms_μB": {"Gd": 7.11, "Fe": 2.51}, "their_moment_within_spheres_in_the_crystal_μB": {"Gd": 7.08, "Fe": 2.56}}, "structure": {"cell": {"a": 3.88, "c": 10.48}, "sites": [["Gd", "2a", 0, 0, 0], ["Fe", "4d", 0, 0.5, 0.25], ["Si", "4e", 0, 0, 0.3842]], "relaxed_in": "r²SCAN", "starting_structure": "a calculated one from the Materials Project", "slab": {"atoms": 30, "thickness_A": 15.7, "surface_cell": {"a": 5.49, "b": 5.49, "gamma": 90.0}}}, "ground_state": {"method": "r²SCAN", "program": "dft", "energy_above_hull_meV_per_atom": 0, "magnetic_order": "ferromagnetic"}, "notes_on_the_results": {"notes": ["Another cut of this face gives 1.95 J/m², as the mean of its two sides."]}, "run_times": {"this_property": ["The learned potential PET-OMat, first guess at the structure, which DFT may not use (5 atoms): 7 s on 4 vCPUs (Intel Xeon).", "The learned potential PET-OMat, screening and relaxations of candidate slabs, 3 runs (at most 96 atoms): from 18 s (1 face) to 2.6 min (13 faces) on 16 vCPUs, summing to 3.8 min.", "r²SCAN relaxation in a fixed cell, 5 runs (spin-polarised, cell with vacuum): from 62 s (15 atoms, 100 k-points, 5 steps) to 4.4 min (25 atoms, 50 k-points, 6 steps) on 16 vCPUs (Intel Xeon), summing to 12 min.", "r²SCAN single point, 8 runs (spin-polarised): from 40 s (5 atoms, 3,528 k-points) to 3.6 min (25 atoms, 98 k-points, cell with vacuum) on 16 vCPUs (Intel Xeon), summing to 15 min.", "r²SCAN single point, 2 runs (5 atoms, spin-polarised): 2.4 min (2,548 k-points) and 4.3 min (2,450 k-points) on 4 vCPUs (Intel Xeon).", "Together these used 8.6 vCPU-hours.", "These runs were for 5 cuts of its faces together."]}}